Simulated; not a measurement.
{"formula": "La", "space_group": "P6_3/mmc", "property": "dilute substitutional solute", "of": {"solute": "V"}, "method": {"name": "r²SCAN supercell, relaxed in a fixed cell and corrected for its strain", "program": "dft", "known_error": "In pure non-magnetic metals, plain r²SCAN missed 22 measured heats of solution by 0.13 eV on average and up to 0.5, 32 changes of volume by 0.6 Å³ and up to 3.8, with transition metals' the worst, and 18 bindings with a vacancy by 0.07 eV and up to 0.2, and all three heats at saturation were 0.3 to 0.7 eV too high."}, "notes": ["Those differ slightly, which adds to the error of any difference between the runs, and can by itself fail a check.", "One atom of V took the place of one of La in a supercell of 48 atoms that repeats every 12.0 Å, and the atoms were relaxed in the fixed cell. Each of two unlike sites was calculated.", "An element's sites are numbered in the order in which the structure lists them."], "caution": "Some of these results are doubtful; see the notes after them.", "structure": {"cell": {"a": 3.782, "c": 12.036}, "sites": [["La", "2a", 0, 0, 0], ["La", "2c", "1/3", "2/3", 0.25]], "relaxed_in": "r²SCAN", "starting_structure": "a measured one from the Crystallography Open Database"}, "values": {"heat_of_solution_from_its_element_eV": null, "heat_of_solution_at_saturation_eV": null, "change_of_volume_Å3_per_solute_atom": null}, "ground_state": {"method": "r²SCAN", "program": "dft", "energy_above_hull_meV_per_atom": 0, "magnetic_order": "none"}, "notes_on_the_results": {"notes": ["Another defect let the crystal relax to a form that is 5 meV per atom lower, so the crystal may be unstable, though in a metal so small a gain may come from the sampling of k-points.", "The cell has moments, which the pure crystal lacks, and would swell markedly, though the solute's nearest atoms move inwards. So the whole cell has probably taken a magnetic state, whose gain in energy then counts in the heat. The numbers below are only as calculated, and none counts as a value.", "Its heat of solution on La2 is 0.01 eV, counted from bcc V (space group Im-3m). The heat would be 0.32 eV on La1. None of the compounds of V that were calculated would form first, so the heat at saturation is the same.", "With the V on La2, relaxing moves the nearest atoms: 12 La by 0.06 to 0.18 Å inwards. The V ends 0.18 Å off the site, and as nearest neighbours has 12 La at 3.41 to 3.72 Å. By the cell's stress and the host's bulk modulus, each atom of V would swell the crystal by 21.2 Å³, or 57% of a mean atom's volume. For the fixed cell's strain, 0.01 eV has been taken off its energy there. The V has a moment of 3.29 μB. A real solute's may fluctuate or be screened, which this calculation can't show, and its size and heat depend on it. The cell has a net moment of 2.41 μB, along the solute's. The host's largest moments, up to 0.14 μB, are on 3 La at 6.4 Å, 3 La at 6.5 Å, 3 La at 7.4 Å and 2 La at 7.6 Å from the solute's site.", "On La1 the V would change the volume by +14.5 Å³, has a moment of 3.35 μB, and has 12 La at 3.43 to 4.04 Å.", "No site between the atoms was calculated. Each cell was relaxed again after the V had been pushed 0.3 Å off its place, so that no symmetry could hold it. That lowered the cell's energy by 0.90 eV for the lone V on La2 and 0.99 eV for the lone V on La1, and the results above are for those forms. A lower form may still have been missed. Zero-point motion and the entropy of vibrations are left out."]}, "run_times": {"this_property": ["Choice of a supercell: 3 s on 16 vCPUs (Intel Xeon).", "r²SCAN single point, 3 runs (4 atoms, 1,500 k-points): 8 to 15 s each on 4 vCPUs (AMD EPYC), summing to 37 s.", "r²SCAN relaxation in a fixed cell, 10 runs (48 atoms, 12 k-points): from 29 s (4 steps) to 26 min (spin-polarised, 5 steps) on 16 vCPUs (AMD EPYC), summing to 55 min.", "r²SCAN single point, 6 runs (48 atoms, spin-polarised): from 80 s (12 k-points) to 14 min (5×5×5 k-mesh) on 16 vCPUs (AMD EPYC), summing to 49 min.", "r²SCAN single point, 2 runs (48 atoms, 5×5×5 k-mesh, spin-polarised): 30 to 40 min each on 32 vCPUs (AMD EPYC).", "r²SCAN single point (48 atoms, 5×5×5 k-mesh): 60 min on 16 vCPUs (AMD EPYC).", "Together these used 81 vCPU-hours.", "Its runs, timed or not, include those on the perfect crystal, but not any shared ones behind its elements' energies and its competing phases."]}}